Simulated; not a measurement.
{"formula": "Al2Se5", "space_group": "C2/m", "property": "Seebeck coefficient against doping and temperature", "of": {"carriers": "electrons"}, "method": {"name": "Boltzmann equation at a constant relaxation time, on r²SCAN's bands with spin–orbit coupling and without rVV10", "program": "The DFT code and BoltzTraP2 26.3.1", "known_error": "In our only tests with gaps over 1 eV in r²SCAN, on three oxides and TiCoSb, whose gaps reach 2.2 eV, it fell short of all 14 measured coefficients, typically by a third."}, "notes": ["BoltzTraP2 interpolated the bands from 346 k-points that symmetry leaves distinct, and misses further points near the edges by about 2 meV.", "Each mass is that of one parabolic band with as many electrons and the same conductivity or Seebeck coefficient.", "While one sign of carrier conducts, the coefficient depends on how the relaxation time changes with energy, and not on its length. The second set of values has scattering in proportion to the density of states, which in doped crystals missed measurements by more, nearly always falling short, and sometimes had the wrong sign.", "The highest power factor is sought among the dopings of 10¹⁷ to 10²¹ per cm³ that give the coefficient the carriers' own sign, and leave the Fermi level within 0.5 eV of the gap.", "Doping only moves the Fermi level in the static crystal's bands, which is crude at 10²¹ per cm³. Phonon drag and polarons are left out, and whether the crystal can be so doped or so heated isn't calculated.", "The remaining notes are on the crystal's structure and ground state.", "The gap in r²SCAN+rVV10 is typically 20 to 30% too narrow, by our tests."], "caution": "Some of these results are doubtful; see the notes after them.", "values": {"net_doping_per_cm3": [1e+18, 1e+19, 1e+20, 1e+21], "seebeck_coefficient_microvolt_per_K": {"300 K": [-475, -283, -128, -17], "600 K": [-583, -386, -200, -35], "900 K": [-631, -433, -239, -58]}, "seebeck_coefficient_with_scattering_by_density_of_states_microvolt_per_K": {"300 K": [-393, -203, -61, -7], "600 K": [-504, -309, -135, -11], "900 K": [-568, -371, -183, -24]}, "seebeck_coefficient_by_axis_microvolt_per_K": {"best conducting": {"300 K": [-483, -291, -136, -21], "600 K": [-592, -395, -208, -39], "900 K": [-639, -441, -246, -61]}, "second": {"300 K": [-455, -262, -103, 17], "600 K": [-551, -354, -167, 2], "900 K": [-597, -399, -205, -24]}, "third": {"300 K": [-443, -250, -93, 24], "600 K": [-536, -339, -153, -10], "900 K": [-586, -388, -195, -47]}}, "conductivity_over_relaxation_time_1e18_per_ohm_m_s": {"300 K": [0.08, 0.79, 7.1, 43], "600 K": [0.066, 0.66, 6.2, 39], "900 K": [0.055, 0.55, 5.2, 33]}, "conductivity_over_relaxation_time_by_axis_1e18_per_ohm_m_s": {"best conducting": {"300 K": [0.18, 1.8, 17, 120], "600 K": [0.16, 1.6, 15, 100], "900 K": [0.14, 1.4, 13, 90]}, "second": {"300 K": [0.048, 0.46, 3.5, 11], "600 K": [0.032, 0.31, 2.7, 9.8], "900 K": [0.023, 0.22, 2.0, 8.7]}, "third": {"300 K": [0.015, 0.14, 1.0, 1.9], "600 K": [0.0091, 0.089, 0.72, 2.0], "900 K": [0.0061, 0.06, 0.52, 2.0]}}, "undoped_seebeck_coefficient_microvolt_per_K": {"900 K": -421}, "undoped_seebeck_coefficient_with_scattering_by_density_of_states_microvolt_per_K": {"900 K": -530}, "undoped_seebeck_coefficient_by_axis_microvolt_per_K": {"best conducting": {"900 K": -577}, "second": {"900 K": -100}, "third": {"900 K": 343}}, "undoped_conductivity_over_relaxation_time_1e18_per_ohm_m_s": {"900 K": 0.00073}, "undoped_conductivity_over_relaxation_time_by_axis_1e18_per_ohm_m_s": {"best conducting": {"900 K": 0.0016}, "second": {"900 K": 0.00036}, "third": {"900 K": 0.00018}}, "undoped_carriers_of_each_sign_per_cm3": {"900 K": 9500000000000000.0}, "fermi_level_above_the_conduction_band_bottom_eV": {"300 K": [-0.07, -0.01, 0.08, 0.29], "600 K": [-0.22, -0.1, 0.04, 0.28], "900 K": [-0.39, -0.21, -0.02, 0.26]}, "conductivity_mass_in_electron_masses": {"300 K": [0.35, 0.36, 0.4, 0.65], "600 K": [0.43, 0.43, 0.46, 0.73], "900 K": [0.51, 0.51, 0.54, 0.84]}, "seebeck_mass_in_electron_masses": {"300 K": [0.87, 0.89, 1.1, 0.56], "600 K": [1.0, 1.0, 1.0, 0.58], "900 K": [0.97, 0.97, 0.96, 0.65]}, "highest_power_factor_over_relaxation_time_1e10_W_per_m_K2_s": {"300 K": 12, "600 K": 26, "900 K": 33}, "doping_at_that_power_factor_per_cm3": {"300 K": 1e+20, "600 K": 2e+20, "900 K": 2e+20}, "seebeck_coefficient_at_that_power_factor_microvolt_per_K": {"300 K": -113, "600 K": -160, "900 K": -180}, "gap_of_these_bands_eV": 1.52}, "structure": {"cell": {"a": 12.763, "b": 3.777, "c": 9.018, "beta": 126.53}, "sites": [["Al", "4i", 0.3734, 0, 0.6049], ["Se", "2a", 0, 0, 0], ["Se", "4i", 0.1794, 0, 0.5996], ["Se", "4i", 0.4168, 0, 0.1169]], "relaxed_in": "r²SCAN+rVV10", "starting_structure": "a calculated one from the Alexandria database"}, "ground_state": {"method": "r²SCAN+rVV10", "program": "dft", "energy_above_hull_meV_per_atom": 36, "magnetic_order": "none"}, "notes_on_the_results": {"notes": ["The bands have a gap of 1.52 eV, against a gap of 1.55 eV without spin–orbit coupling.", "Within 0.3 eV of their bottom, the conduction bands have minima at a point near k = (0.48, 0, −0.35) (2 valleys). Here k is in the reciprocal axes of the conventional cell. Valleys with a barrier of under 15 meV between them count as one.", "The undoped values hang on the gap, and the coefficient above all on the assumption that electrons and holes have the same relaxation time. At 900 K they hold only for a perfect crystal, since a real one's defects can outnumber so few carriers. At 300 and 600 K the gap is too wide for the sums to give them.", "The values without an axis are for grains of all orientations side by side. In so low a symmetry the axes are the conductivity's principal ones, which are found anew at each doping and temperature. It can conduct under 5% as well along the third as it does at best, so the coefficient there is of little use."]}, "run_times": {"this_property": ["r²SCAN single point, 2 runs (7 atoms): 6 s (60 k-points) and 9 s (240 k-points) on 4 vCPUs (AMD EPYC).", "r²SCAN single point with band energies, 5 runs (7 atoms, 60 k-points): from 6 s (bands at 10 k-points) to 13 s (bands at 116 k-points) on 4 vCPUs (AMD EPYC), summing to 40 s.", "r²SCAN+SOC single point with band energies, 3 runs (7 atoms, 60 k-points): from 16 s (bands at 69 k-points) to 29 s (bands at 154 k-points) on 16 vCPUs (Intel Xeon), summing to 69 s.", "BoltzTraP2, band interpolation and Boltzmann transport (7 atoms, 6 bands, 346 irreducible k-points): 6 s on 4 vCPUs (Intel Xeon).", "BoltzTraP2, band interpolation and search for valleys (7 atoms, 6 bands, 346 irreducible k-points): 4 s on 4 vCPUs (Intel Xeon).", "Together these used 23 vCPU-minutes."]}}